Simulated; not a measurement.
{"formula": "NaCuNi2F8", "space_group": "Cmmm", "property": "refractive index and optical absorption", "method": {"name": "r²SCAN+U by independent particles, moved to HSE06's gap, without excitons, local fields, phonons or spin–orbit coupling", "program": "dft", "known_error": "We have no test on magnets, and in our tests on 54 other crystals with direct gaps over 1.2 eV, it missed the refractive index measured below the gap by 3% on average."}, "notes": ["The onsets share the error of HSE06's gap. In our tests on 44 magnetic insulators of 3d metals, HSE06 missed the measured gap, mostly an edge of absorption, by 0.7 eV on average, and was usually too wide.", "The remaining notes are on the crystal's structure and ground state.", "r²SCAN+U can choose the wrong magnetic order, or give one to a crystal that really has none."], "caution": "Some of these results are doubtful; see the notes after them.", "values": {"refractive_index_at_long_wavelengths": 1.93, "electronic_permittivity": 3.71, "refractive_index_at_589_nm": 2.64, "refractive_index_at_589_nm_by_polarisation": {"along a": 2.75, "along b": 3.0, "along c": 2.23}, "birefringence_at_long_wavelengths": 0.192, "birefringence_at_589_nm": 0.767, "abbe_number": null, "onset_of_direct_absorption_at_1_per_μm_eV": 1.88, "onset_above_band_gap_eV": 0.18, "onset_of_direct_absorption_at_10_per_μm_eV": 1.99, "direct_absorption_at_589_nm_per_μm": 21, "efficiency_of_an_ideal_solar_cell_0.5_μm_thick_by_direct_absorption_percent": 23.0}, "structure": {"cell": {"a": 6.565, "b": 6.679, "c": 6.217}, "sites": [["Na", "2a", 0, 0, 0], ["Cu", "2d", 0, 0, 0.5], ["Ni", "4l", 0, 0.5, 0.2512], ["F", "4i", 0, 0.319, 0], ["F", "4j", 0, 0.2939, 0.5], ["F", "8o", 0.2014, 0, 0.2828]], "relaxed_in": "r²SCAN+U (U = 2.4 eV on Ni)", "starting_structure": "a calculated one from the Alexandria database"}, "ground_state": {"method": "r²SCAN+U", "program": "dft", "energy_above_hull_meV_per_atom": 20, "magnetic_order": "antiferromagnetic"}, "notes_on_the_results": {"notes": ["Every transition is moved up by 0.90 eV, which makes the least direct gap 1.70 eV, as in HSE06. That is also its band gap.", "The transition across r²SCAN+U's least direct gap is forbidden or nearly so: its Kane energy 2|p|²/m is under 0.01 eV. No transition at that point up to 3.0 eV higher has a mean Kane energy of 1 eV.", "The polarisations' onsets lie close together: their spread, from where one reaches 1 per μm to where all do, is 0.04 eV.", "Up to 9 eV, the mean ε₂, smoothed by 0.1 eV, has 5 peaks, of which the lowest in energy and the most prominent are 4.2 at 2.1 eV, 5.9 at 2.6 eV, 0.89 at 4.7 eV and 1.2 at 7.6 eV.", "Light of 589 nm lies above the direct gap, so the index there is the real part of a complex one, which we haven't tested and which can change fast with the wavelength. The mean index doesn't rise from 656 nm to 486, where it is 2.64 and 2.38, so it has no Abbe number.", "Sunlight (AM1.5G) offers 22.4 mA/cm² above the band gap of 1.70 eV, of which a film 500 nm thick on a mirror, with no reflection at its front, absorbs 17.9. With only the radiative loss of a perfect absorber with that gap, a film's efficiency would be 23.0%. That is as uncertain as the absorption near the edge.", "The shift exceeds the gap that it corrects, so the strength of the absorption near the edge is uncertain. Where that absorption is strong, the index is uncertain too, even at long wavelengths. In a magnet one shift for all transitions is crude, and those within an ion's own shell, which colour many such crystals, are missing.", "The remaining notes are on the crystal's structure and ground state.", "The crystal's relaxation began in space group P2/m with 12 atoms in the primitive cell, and ended within 0.03 Å of the higher symmetry of space group Cmmm.", "The crystal has moments on Cu, which has no U, and in our tests on such compounds the gap in r²SCAN+U was typically a third of HSE06's."]}, "run_times": {"this_property": ["HSE06 single point with band energies (24 atoms, 30 k-points, bands at 4 k-points, spin-polarised): 62 s on 16 vCPUs (Intel Xeon).", "r²SCAN+U single point with independent-particle optics (24 atoms, 128 k-points, 204 bands, k·p interpolation between the k-points, spin-polarised): 60 s on 16 vCPUs (Intel Xeon).", "r²SCAN+U single point with independent-particle optics (24 atoms, 128 k-points, 1 k-point for the optics, 50 empty bands, spin-polarised): 31 s on 16 vCPUs (Intel Xeon).", "Together these used 41 vCPU-minutes."]}}